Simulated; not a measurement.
{"formula": "Zn3(BO3)2", "space_group": "P-1", "property": "Seebeck coefficient against doping and temperature", "of": {"carriers": "holes"}, "method": {"name": "Boltzmann equation at a constant relaxation time, on HSE06's bands with spin–orbit coupling, as our own script fitted them to its levels and r²SCAN's", "program": "The DFT code and BoltzTraP2 26.3.1", "known_error": "In our only tests with gaps over 1 eV in r²SCAN, on three oxides and TiCoSb, whose gaps reach 2.2 eV, it fell short of all 14 measured coefficients, typically by a third. Our checks add no k-points between the lines that a note describes, so a value can occasionally be off by several times what they show, above all where many bands cross near an edge, as in a supercell."}, "notes": ["Each mass is that of one parabolic band with as many holes and the same conductivity or Seebeck coefficient.", "The values without an axis are for grains of all orientations side by side. In so low a symmetry the axes are the conductivity's principal ones, which are found anew at each doping and temperature.", "While one sign of carrier conducts, the coefficient depends on how the relaxation time changes with energy, and not on its length. The second set of values has scattering in proportion to the density of states, which in doped crystals missed measurements by more, nearly always falling short, and sometimes had the wrong sign.", "The highest power factor is sought among the dopings of 10¹⁷ to 10²¹ per cm³ that give the coefficient the carriers' own sign, and leave the Fermi level within 0.5 eV of the gap.", "Doping only moves the Fermi level in the static crystal's bands, which is crude at 10²¹ per cm³. Phonon drag and polarons are left out, and whether the crystal can be so doped or so heated isn't calculated.", "The remaining notes are on the crystal's structure and ground state.", "The gap in r²SCAN is typically 20 to 30% too narrow, by our tests."], "values": {"net_doping_per_cm3": [1e+18, 1e+19, 1e+20, 1e+21], "seebeck_coefficient_microvolt_per_K": {"300 K": [693, 494, 296, 101], "600 K": [745, 547, 348, 150], "900 K": [777, 579, 380, 182]}, "seebeck_coefficient_with_scattering_by_density_of_states_microvolt_per_K": {"300 K": [677, 479, 282, 99], "600 K": [736, 538, 340, 142], "900 K": [765, 567, 368, 169]}, "seebeck_coefficient_by_axis_microvolt_per_K": {"best conducting": {"300 K": [680, 482, 283, 89], "600 K": [738, 540, 342, 154], "900 K": [782, 583, 385, 191]}, "second": {"300 K": [706, 508, 310, 115], "600 K": [753, 554, 355, 146], "900 K": [772, 573, 374, 172]}, "third": {"300 K": [717, 519, 319, 108], "600 K": [748, 550, 350, 145], "900 K": [775, 577, 378, 178]}}, "conductivity_over_relaxation_time_1e18_per_ohm_m_s": {"300 K": [0.0079, 0.079, 0.78, 6.4], "600 K": [0.0058, 0.058, 0.57, 5.0], "900 K": [0.0045, 0.045, 0.45, 4.0]}, "conductivity_over_relaxation_time_by_axis_1e18_per_ohm_m_s": {"best conducting": {"300 K": [0.013, 0.13, 1.3, 9.6], "600 K": [0.0087, 0.087, 0.85, 7.3], "900 K": [0.0068, 0.068, 0.67, 6.1]}, "second": {"300 K": [0.0088, 0.088, 0.87, 7.9], "600 K": [0.0071, 0.071, 0.71, 6.3], "900 K": [0.0056, 0.056, 0.55, 4.9]}, "third": {"300 K": [0.0019, 0.019, 0.2, 1.8], "600 K": [0.0016, 0.016, 0.16, 1.4], "900 K": [0.0012, 0.012, 0.12, 1.1]}}, "fermi_level_below_the_valence_band_top_eV": {"300 K": [-0.16, -0.1, -0.04, 0.05], "600 K": [-0.36, -0.24, -0.12, 0.02], "900 K": [-0.58, -0.4, -0.22, -0.02]}, "conductivity_mass_in_electron_masses": {"300 K": [3.6, 3.6, 3.6, 4.4], "600 K": [4.9, 4.9, 4.9, 5.6], "900 K": [6.2, 6.2, 6.3, 7.0]}, "seebeck_mass_in_electron_masses": {"300 K": [4.7, 4.7, 4.6, 3.6], "600 K": [3.5, 3.5, 3.5, 3.0], "900 K": [3.0, 3.0, 3.0, 2.7]}, "highest_power_factor_over_relaxation_time_1e10_W_per_m_K2_s": {"300 K": 9.2, "600 K": 12, "900 K": 13}, "doping_at_that_power_factor_per_cm3": {"300 K": 4e+20, "600 K": 6e+20, "900 K": 9e+20}, "seebeck_coefficient_at_that_power_factor_microvolt_per_K": {"300 K": 185, "600 K": 189, "900 K": 192}, "gap_of_these_bands_eV": 4.85}, "structure": {"cell": {"a": 6.292, "b": 8.234, "c": 10.016, "alpha": 90.16, "beta": 90.25, "gamma": 73.27}, "sites": [["Zn", "2i", 0.0151, 0.2885, 0.4186], ["Zn", "2i", 0.1083, 0.0665, 0.1566], ["Zn", "2i", 0.2227, 0.1054, 0.6767], ["Zn", "2i", 0.2498, 0.4006, 0.076], ["Zn", "2i", 0.4389, 0.7171, 0.1782], ["Zn", "2i", 0.4806, 0.7221, 0.6605], ["B", "2i", 0.1572, 0.577, 0.326], ["B", "2i", 0.1829, 0.5867, 0.8247], ["B", "2i", 0.3391, 0.9006, 0.9164], ["B", "2i", 0.3354, 0.9324, 0.4131], ["O", "2i", 0.0031, 0.3081, 0.1156], ["O", "2i", 0.0257, 0.7162, 0.3915], ["O", "2i", 0.1691, 0.0088, 0.8442], ["O", "2i", 0.1813, 0.0631, 0.3497], ["O", "2i", 0.2199, 0.5932, 0.1966], ["O", "2i", 0.2288, 0.4225, 0.3894], ["O", "2i", 0.2401, 0.6161, 0.6965], ["O", "2i", 0.3053, 0.4478, 0.8945], ["O", "2i", 0.3296, 0.9042, 0.0535], ["O", "2i", 0.3273, 0.9138, 0.5495], ["O", "2i", 0.4903, 0.2136, 0.1488], ["O", "2i", 0.498, 0.1787, 0.6597]], "relaxed_in": "r²SCAN", "starting_structure": "a calculated one from the Materials Project"}, "ground_state": {"method": "r²SCAN", "program": "dft", "energy_above_hull_meV_per_atom": 25, "magnetic_order": "none"}, "notes_on_the_results": {"notes": ["The bands are r²SCAN's, corrected by a fit to HSE06's own levels at 36 k-points. Near the edges the fit misses a point that is left out of it by about 3 meV, on average.", "The bands have a gap of 4.85 eV, against a gap of 3.47 eV in r²SCAN with spin–orbit coupling.", "Within 0.3 eV of their top, the valence bands have maxima at the zone-boundary point k = (0.5, 0, 0) (one valley) and at the zone-boundary point k = (0.5, 0.5, 0) (one valley, 0.29 eV lower). Here k is in the reciprocal axes of the conventional cell. Valleys with a barrier of under 15 meV between them count as one. Where two bands cross, the interpolation can make the crossing look like a valley.", "The sums count the calculated bands' states within 1.2 eV of the band edges, with BoltzTraP2's limit on the Fermi function's argument (fd._FD_XMAX) set to 60. For the second set, our script finds the mean squared velocity at each energy in bins of 0.005 meV, on up to eight randomly shifted k-meshes.", "BoltzTraP2 interpolated the bands from 1,652 k-points that symmetry leaves distinct, and misses further points near the edges by about 1 meV. The crystal's lattice planes lie up to 10.0 Å apart, so each k-point near a band edge was put on a line of 16 across the zone, at right angles to those planes. As a check, the sums were repeated with lines of half as many, and with a Fourier series that is smoother from one line to the next, each time with other random shifts. That changes the given tables of Seebeck coefficients and conductivities by 1% or less, with a coefficient's size taken as at least 86 μV/K and at most 500."]}, "run_times": {"this_property": ["r²SCAN+SOC single point with band energies, 11 runs (44 atoms, 24 k-points): from 21 s (bands at 4 k-points) to 1.7 min (bands at 45 k-points) on 16 vCPUs, summing to 12 min.", "Gaussian-process model of a hybrid's correction to the bands, 3 runs: 2 to 4 s each on 4 vCPUs (Intel Xeon), summing to 10 s.", "HSE06+SOC single point with band energies, 5 runs (44 atoms, 8 k-points, bands at 6 k-points, light settings): 1.7 to 2.9 min each on 32 vCPUs (AMD EPYC), summing to 12 min.", "r²SCAN+SOC single point with band energies, 25 runs (44 atoms, 24 k-points): from 79 s (bands at 52 k-points) to 11 min (bands at 53 k-points) on 16 vCPUs (Intel Xeon), summing to 1.7 h.", "BoltzTraP2, band interpolation and Boltzmann transport, 3 runs (44 atoms, 21 bands): from 37 s to 55 s (both of those: 1,652 irreducible k-points) on 4 vCPUs, summing to 2.2 min.", "BoltzTraP2, band interpolation and search for valleys (44 atoms, 21 bands, 354 irreducible k-points): 3 s on 4 vCPUs (Intel Xeon).", "Together these used 37 vCPU-hours."]}}